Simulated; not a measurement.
{"formula": "Ta5MnRu6", "space_group": "Immm", "property": "Bader charges", "method": {"name": "r²SCAN, with Bader's analysis of the density", "program": "our DFT code", "known_error": "In our tests on over 100 crystals, our DFT code's and VASP's mean charges of an element differed by 0.01 e in the median, and by about 0.3 e at most, in perchlorates, where our DFT code's match a calculation with all the electrons."}, "notes": ["A Bader charge is not an oxidation state: in a salt it's usually smaller, and in an alloy it also counts how the atoms share the space.", "Our own script averages the atoms' charges, and gives any maximum of the density on a bond between two like atoms of a non-metal or metalloid to those atoms.", "Electrons between the atoms, as in an electride, count as an atom's unless the density has a maximum there.", "The values leave out spin–orbit coupling.", "The remaining notes are on the crystal's structure and ground state.", "r²SCAN can give a metal moments that are too large, or that the real one lacks, and can choose the wrong order."], "values": {"mean_charges_e": {"Ta": 1.25, "Mn": 0.68, "Ru": -1.15}, "mean_basin_volumes_Å3": {"Ta": 13.3, "Mn": 11.1, "Ru": 18.0}}, "structure": {"cell": {"a": 4.448, "b": 6.255, "c": 13.325}, "sites": [["Ta", "2a", 0, 0, 0], ["Ta", "4i", 0, 0, 0.337], ["Ta", "4j", 0.5, 0, 0.1652], ["Mn", "2d", 0.5, 0, 0.5], ["Ru", "4h", 0, 0.2514, 0.5], ["Ru", "8l", 0, 0.2492, 0.1686]], "relaxed_in": "r²SCAN", "starting_structure": "a calculated one from the Alexandria database"}, "ground_state": {"method": "r²SCAN", "program": "our DFT code", "energy_above_hull_meV_per_atom": 20, "magnetic_order": "ferromagnetic"}, "run_times": {"this_property": ["Our DFT code, r²SCAN single point with Bader charges (12 atoms, 480 k-points, spin-polarised): 73 s on 16 vCPUs (AMD EPYC)."]}}